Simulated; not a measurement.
{"material": "amorphous Ge₁₈Sb₆Se₇₆", "nominal_atomic_percent": {"Ge": 18.0, "Sb": 6.0, "Se": 76.0}, "how_its_cells_were_made": "A learned potential (a NEP) cooled 6 melts of about 100 atoms (starting temperature 1200 K) at 0.7 K/ps, under 0.3 GPa, and another, PET-MAD, annealed them. VASP, in r²SCAN+rVV10 without spin, then relaxed each glass's atoms and volume at 0 K. The melts were cooled under a load, which was chosen to bring six trial glasses near their measured densities. So fast a quench leaves more disorder than a real glass has, and the composition may really crystallise or unmix.", "cell": "Number 3 of 6. One cell's values scatter about the glass's.", "atoms_in_the_cell": {"Ge": 18, "Sb": 6, "Se": 76}, "structure": {"method": "A learned potential's quench, last relaxed in r²SCAN+rVV10 by our DFT code.", "cubic_cell_side_angstrom": 14.547, "positions_angstrom": {"Ge": [[10.93, 6.79, 0.58], [2.81, 3.76, 11.01], [5.18, 14.17, 1.94], [9.2, 4.35, 12.91], [9.89, 9.46, 4.04], [7.54, 7.95, 5.39], [9.57, 13.26, 11.82], [3.9, 6.24, 13.36], [5.6, 12.72, 7.68], [12.4, 14.37, 6.31], [12.52, 14.09, 9.76], [6.38, 2.11, 3.99], [5.47, 9.33, 13.57], [3.07, 10.89, 7.52], [12.43, 11.41, 12.12], [13.47, 9.17, 1.26], [1.49, 5.06, 5.0], [9.05, 6.06, 9.61]], "Sb": [[3.04, 3.3, 7.39], [6.81, 12.31, 13.85], [0.39, 1.56, 11.51], [6.78, 11.75, 4.42], [8.92, 0.78, 6.19], [12.13, 3.42, 1.86]], "Se": [[9.02, 11.34, 2.99], [7.89, 4.04, 1.68], [3.59, 8.59, 7.19], [1.24, 4.03, 2.82], [7.62, 11.73, 7.1], [9.38, 9.03, 6.32], [8.6, 7.51, 3.06], [12.07, 12.29, 14.34], [11.17, 9.15, 0.55], [0.53, 3.74, 6.72], [5.18, 0.5, 14.23], [14.03, 12.78, 11.06], [5.4, 7.51, 12.06], [4.36, 6.55, 1.12], [13.73, 1.46, 9.18], [3.8, 4.97, 5.52], [11.8, 12.76, 7.97], [0.87, 9.76, 10.87], [3.94, 12.42, 5.92], [1.59, 7.56, 10.77], [5.14, 11.85, 1.99], [1.66, 11.51, 1.58], [1.7, 1.5, 0.01], [0.76, 7.36, 5.06], [3.05, 14.19, 13.84], [7.3, 13.31, 11.4], [8.33, 2.66, 14.34], [12.03, 4.68, 8.71], [0.42, 12.27, 5.55], [11.56, 3.97, 12.54], [3.41, 0.83, 3.02], [11.86, 14.37, 2.7], [4.13, 8.88, 0.96], [14.46, 14.46, 0.19], [0.22, 0.02, 5.98], [4.18, 3.93, 12.95], [5.8, 0.55, 8.14], [9.86, 13.19, 14.21], [6.0, 9.21, 4.16], [13.24, 6.64, 8.27], [10.41, 11.23, 10.96], [10.64, 7.36, 10.86], [14.19, 6.95, 1.66], [13.52, 10.39, 3.29], [13.04, 5.95, 14.35], [4.54, 11.39, 12.88], [10.45, 5.91, 2.81], [9.99, 5.1, 7.62], [5.68, 3.72, 2.36], [7.98, 4.34, 10.89], [10.41, 1.72, 2.79], [4.4, 11.55, 9.39], [11.62, 8.25, 8.93], [11.24, 1.86, 6.72], [0.68, 11.16, 7.59], [10.78, 0.57, 11.01], [7.33, 0.29, 2.75], [8.06, 0.8, 8.66], [14.15, 2.39, 3.16], [6.73, 6.3, 6.92], [7.74, 9.85, 13.8], [0.5, 4.14, 11.44], [7.3, 7.52, 8.81], [3.61, 5.08, 9.23], [4.56, 1.02, 5.08], [1.69, 7.03, 13.07], [11.31, 13.15, 4.6], [12.15, 8.95, 4.5], [0.33, 13.37, 2.21], [9.01, 6.57, 13.74], [0.37, 10.49, 14.42], [2.82, 1.46, 10.5], [12.19, 2.24, 14.0], [7.88, 3.1, 5.49], [13.39, 9.23, 12.08], [2.84, 8.41, 4.96]]}}, "density": {"method": "The volume that VASP's r²SCAN+rVV10 gave after the learned potential's quench.", "known_error": "It was about 4% under the measured density in 32 chalcogenide glasses and films.", "g_per_cm3": 4.34}, "thermal_conductivity": {"method": "Calculated by the harmonic theory of Allen and Feldman, in r²SCAN+rVV10 without spin, by our plane-wave PAW DFT code. That relaxed the cell's atoms again at its volume, to 0.003 eV/Å, and found its force constants by perturbation theory, at 300 eV and Γ. They were interpolated to 4×4×4 wavevectors, with the long-ranged forces of the Born charges. A mode's diffusivity sums its couplings to the others by the heat flux, and we gave that sum's delta function a Gaussian's standard deviation of 0.37 meV, which is four spacings of the lower half of the modes. The modes have Bose–Einstein statistics, and the structure is frozen at every temperature. Anharmonicity, the long free paths of sound waves, any electrons' heat and a film's interfaces are left out.", "known_error": "It usually reads low, and it failed its check on changes. For about 35 chalcogenide glasses and films at room temperature, it gave a median of about 0.75 of the measured value, and 0.6 to 1.15 for eight in ten. Most bulk selenides read about 0.7, as did Ge₂Sb₂Te₅, the best-measured film, while one laboratory's films and two Te-rich glasses mostly read high. It followed the changes among bulk Ge–Ga–Se glasses, but among like tellurides it did worse than assuming none. Other temperatures are unchecked, and many such glasses soften or crystallise below 600 K.", "at_300_k_w_per_m_k": 0.133, "along_x_y_and_z_at_300_k_w_per_m_k": [0.136, 0.136, 0.126], "by_temperature_w_per_m_k": {"100 K": 0.122, "150 K": 0.128, "200 K": 0.131, "250 K": 0.132, "300 K": 0.133, "400 K": 0.134, "500 K": 0.134, "600 K": 0.134}}, "dielectric_response": {"method": "Perturbation theory in r²SCAN+rVV10 by our DFT code, on one shifted k-point, with the ions' part from the harmonic modes at Γ. One soft mode can dominate that part in a cell.", "known_error": "These weren't checked against measurements, and defect levels in a quenched cell's gap can inflate them. In 99 chalcogenide cells the electronic constant was a median 6% above that of a method in VASP, and the static one 9%.", "electronic_dielectric_constant": 6.91, "static_dielectric_constant": 9.52, "mean_born_charges_e": {"Ge": 2.34, "Sb": 2.76, "Se": -0.77}}, "run_times": ["r²SCAN+rVV10 relaxation, perturbation theory with a field and Allen–Feldman sums in our DFT code (100 atoms): 1,226 s on 16 vCPUs (AMD EPYC)."]}